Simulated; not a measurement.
{"step": "CHC(O)O* → CC(O)O* + H*", "face": "Mo(110)", "about": "Part of a network of reactions for the thermal atomic layer deposition of Mo on itself. The slab was cut from the crystal at rev-vdW-DF2's lattice (a = 3.149 Å), and is 6.7 Å thick, with its lowest 50% of atoms held. In rev-vdW-DF2's tests of this slab with Cl, CO and an adatom, a finer k-mesh than the energies' moved an energy of adsorption by up to 0.03 eV (1.5%), a wider cell (where the site was the same) by 0.02 eV (0.8%), and more held layers by 0.02 eV (0.9%), where the percentages are of those energies' mean size. ", "method": "Plane-wave PAW DFT in our DFT code. rev-vdW-DF2 made the structures and vibrations, from starts that learned potentials proposed, and r²SCAN+rVV10, optB88-vdW and RPBE are single points on those structures. optB88-vdW is close kin to rev-vdW-DF2, so their agreement shows little, and RPBE has no dispersion, so it binds large fragments too weakly. A star marks what is adsorbed. Each fragment is alone in its cell on a clean face, where a film that grows is crowded and rough. Energies are electronic, with no zero-point energy unless they say so. The slab is Mo64, with its lowest 32 atoms held, in a cell of 1.12 nm² by 22.5 Å, with a dipole correction. Its k-mesh is 2×2 shifted for structures and 3×3 for energies, which are extrapolated from a Gaussian smearing of 0.2 eV. Each energy had a search for lower electronic states. rev-vdW-DF2's also tested for a magnet, and the other methods have spin only where it found one. Wavenumbers are with the slab held still, so by the reduced mass the stretch of a bond to one of its atoms is too low, by up to about half where that atom is much the lighter. Reactants and products are each at their lowest found, and apart, from runs that aren't among those timed here. Atoms count as bonded within 1.22 times the sum of their covalent radii plus 0.1 Å, and hollows of different stacking aren't told apart.", "search": "The learned potential PET-MAD began 18 scans and 40 guesses with the bonds half made, and refined the lowest, which it also tried at 24 other places. Another learned potential climbed from 32 copies of the lowest tops. DFT tried 4 of the lowest paths, and a lower one may exist. Moves between sites and conformers are taken to be faster than the step. One calculator jumped between all these structures, which is the likely cause of any warning on its trajectory's energy.", "known_errors": ["Against 15 barriers of small molecules on Ru, Rh, Ir and NiAl, derived from measurements (three are those of functionals that match molecular beams, one of them RPBE), the mean absolute error was 0.41 eV (46% of the mean size) in rev-vdW-DF2, 0.50 (55%) in r²SCAN+rVV10, 0.35 (39%) in optB88-vdW and 0.16 (18%) in RPBE. On average rev-vdW-DF2 put the 7 from the gas 0.56 eV (77%) too low, the 5 splittings on the surface 0.29 eV (31%) too low and the 3 recombinations 0.28 eV (22%) too high. In rev-vdW-DF2, 29 differences between them of over 0.2 eV (0.87 on average) were 58% off, and 86% had the right sign. So rev-vdW-DF2 missed our pass mark (0.2 eV and 25%, with differences under 50% off and 85% right in sign). RPBE met it. Trends between faces are barely tested. No measured case had a halogen, a precursor or a large ligand, or was on Mo or a silicide.", "A random 162 steps were searched again on PET-MAD alone, about three times as hard and from another seed. In rev-vdW-DF2 its top was over 0.1 eV lower (about 14% of a typical barrier) in 24, and that much higher in 11. Only 10 of the lower ones were converged saddles that lead to the products, and those were at most 0.5 eV lower.", "As a test of the program alone, VASP made r²SCAN+rVV10 single points on the same structures for 1099 steps of smaller fragments without spin. Its barriers differed from our DFT code's by a mean 0.004 eV (0.6% of their mean size), and by at most 0.03."], "outcome": "The top is a saddle that was converged on DFT's forces, with a negative curvature along its mode. DFT relaxations from its two sides gave the structures before and after it. Those could stop at 0.05 eV/Å, so either may be a shelf and no true minimum.", "top_above_the_reactants_eV": {"rev-vdW-DF2": 0.76, "r²SCAN+rVV10": 0.71, "optB88-vdW": 0.85, "RPBE": 1.03, "range": "0.32 eV, 38% of their mean size (0.14 eV without RPBE)"}, "reaction_energy_eV": {"rev-vdW-DF2": -0.27, "r²SCAN+rVV10": -0.4, "optB88-vdW": -0.22, "RPBE": 0.01, "range": "0.41 eV, 182% of their mean size (0.18 eV without RPBE)", "signs": "too near zero to tell"}, "rates": {"about": "By transition-state theory, at kT/h over the highest in free energy of the top and the two sides, with no tunnelling, diffusion or count of equivalent paths. Where two fragments meet, a constant is per site, and is to be multiplied by both coverages. The adsorbate's atoms vibrate harmonically on a rigid slab, with imaginary modes and those under 50 cm⁻¹ raised to that, which understates the entropy of what is loosely bound.", "°C": [200, 300, 400], "forward": {"rev-vdW-DF2_zero_point_change_to_the_top_eV": -0.14, "rev-vdW-DF2_prefactor_over_the_top_at_300_°C_per_s": "2.1e+12", "log10_rate_constant_per_s": {"rev-vdW-DF2": [5.7, 6.9, 7.7], "r²SCAN+rVV10": [6.2, 7.3, 8.1], "optB88-vdW": [4.7, 6.1, 7.0], "RPBE": [2.8, 4.5, 5.7], "range": [3.4, 2.8, 2.4], "range_without_RPBE": [1.5, 1.2, 1.1]}}, "backward": {"rev-vdW-DF2_zero_point_change_to_the_top_eV": -0.05, "rev-vdW-DF2_prefactor_over_the_top_at_300_°C_per_s": "1.5e+13", "log10_rate_constant_per_s": {"rev-vdW-DF2": [2.6, 4.5, 5.8], "r²SCAN+rVV10": [1.8, 3.8, 5.3], "optB88-vdW": [2.2, 4.2, 5.6], "RPBE": [2.7, 4.6, 5.9], "range": [0.9, 0.8, 0.6], "range_without_RPBE": [0.8, 0.7, 0.5]}}}, "in_rev-vdW-DF2": {"apart": {"CHC(O)O*": "C to 3 Mo; C to 1 Mo; O to 2 Mo", "CC(O)O*": "C to 3 Mo; C to 2 Mo; O to 2 Mo (×2)", "H*": "H to 3 Mo"}, "along_the_path": {"before": {"eV_against_the_top_on_the_structures_mesh": -0.67, "parting_C1–H2_Å": 1.11, "bonded": "C to 3 Mo; C to 2 Mo; O to 2 Mo (×2)"}, "top": {"eV_against_the_top_on_the_structures_mesh": 0.0, "parting_C1–H2_Å": 1.51, "bonded": "C to 3 Mo; H to 1 Mo; C to 2 Mo; O to 2 Mo (×2)"}, "after": {"eV_against_the_top_on_the_structures_mesh": -1.0, "parting_C1–H2_Å": 3.2, "bonded": "C to 3 Mo; H to 3 Mo; C to 2 Mo; O to 2 Mo (×2)"}}, "at_the_top": {"bonds_to_the_slab_Å": {"C1–Mo(s)": [2.1, 2.24, 2.25], "H2–Mo(s)": [1.89], "C3–Mo(s)": [2.28, 2.53], "O4–Mo(s)": [2.19, 2.25], "O5–Mo(s)": [2.19, 2.5]}, "own_bonds_Å": {"C1–C3": 1.44, "C3–O4": 1.35, "C3–O5": 1.33}, "bader_charge_e": -1.87, "bader_charges_e": {"C1": -0.69, "H2": -0.12, "C3": 1.13, "O4": -1.09, "O5": -1.09}, "work_function_eV": {"clean": 4.84, "with_it": 4.94}, "d_band_centre_of_the_bonded_atoms_when_clean_eV": -0.21, "largest_move_of_a_slab_atom_Å": 0.18, "wavenumbers_cm-1": "1065i 162 184 271 318 340 433 521 585 620 633 920 1142 1204 1467", "structure_Å": "C1 0.00 0.00 1.42; H2 -1.33 -0.71 1.41; C3 -0.25 1.36 1.83; O4 0.84 2.17 1.78; O5 -1.46 1.90 1.89; Mo(s) -0.30 -1.63 0.13; Mo(s) -1.41 0.93 -0.08; Mo(s) 1.58 0.93 0.13; Mo(s) 0.57 3.55 0.03; Mo(s) -2.20 3.49 0.11"}}, "run_times": ["a search for a fragment's poses with the learned potential PET-MAD (69 atoms): 399 s on 16 vCPUs (AMD EPYC).", "a search for a step's saddles with the learned potential PET-MAD (69 atoms): 364 s on 16 vCPUs (AMD EPYC).", "rev-vdW-DF2 search for a saddle and its ends in our DFT code, with the learned potential PET-MAD choosing the steps, 2 runs (69 atoms): 1,091 to 1,956 s each on 16 vCPUs (Intel Xeon).", "rev-vdW-DF2 relaxation of a slab in our DFT code (64 atoms): 29 s on 16 vCPUs (AMD EPYC).", "rev-vdW-DF2 single point on a slab in our DFT code, with a search for lower electronic states, 3 runs (64 to 69 atoms): 19 to 413 s each on 16 vCPUs (AMD EPYC, Intel Xeon).", "r²SCAN+rVV10 single point on a slab in our DFT code, with a search for lower electronic states, 2 runs (64 to 69 atoms): 123 to 626 s each on 16 vCPUs (AMD EPYC, Intel Xeon).", "optB88-vdW single point on a slab in our DFT code, with a search for lower electronic states, 2 runs (64 to 69 atoms): 37 to 47 s each on 16 vCPUs (AMD EPYC).", "RPBE single point on a slab in our DFT code, with a search for lower electronic states, 2 runs (64 to 69 atoms): 32 to 419 s each on 16 vCPUs (AMD EPYC, Intel Xeon).", "searches for saddles and their ends with a learned potential, and not DFT (69 atoms): 20 s on one shared H100.", "rev-vdW-DF2 force constants of an adsorbate by finite differences in our DFT code (69 atoms): 990 s on 16 vCPUs (Intel Xeon)."]}